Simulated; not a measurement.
{"property": "energy of a planar fault", "host": "Ag", "host_structure": "fcc", "fault": "coherent twin boundary on (1 1 1)", "condition": "−2% of biaxial strain", "series": ["The coherent twin boundary on (1 1 1) in fcc Ag, by biaxial strain"], "definition": "The energy is the excess over the perfect crystal, for each unit of the fault's area. The strain lies in the fault's plane, and the crystal is free along the normal.", "method": "r²SCAN, with plane waves and PAW, in a periodic cell of 14 atoms with no vacuum, and two boundaries in its 34 Å. The stacking defines the structure, so none was searched for. The atoms and the cell relaxed along the normal, keeping the threefold symmetry. The plane waves faded out smoothly about a cutoff of 420 eV, with Gaussian smearing of 0.2 eV, and energies are taken to zero width. It was relaxed on 21×21×2 k-points, and its energy is on 39×39×4. The DFT code's search for lower electronic states ran on each final structure, and included magnetic ones. PBEsol, RPBE and LDA repeated it as single points on r²SCAN's structures, at 330, 330 and 330 eV. The structures were scaled by 0.988 for PBEsol, 1.026 for RPBE and 0.975 for LDA, which brings the pure host to that functional's own volume. There is no spin–orbit coupling, and no vibration or temperature. Neighbours are listed out to 3.54 Å, or to 1.22 times the nearest one's distance if that is more.", "known_errors": "Against measured intrinsic faults in eight fcc metals, three of them from compilations, the median error was 7% (11 mJ/m²) in r²SCAN, 9% in PBEsol and 21% in RPBE. Other stackings weren't checked, nor any hcp metal but Co. Cells half as long again moved 14 faults' energies by 1.2 mJ/m² (0.5%) on average, and at most by 9 (2.5%). A metal's expansion is an estimate, corrected by the finer mesh's stress and a guessed stiffness, and can differ by 0.05 Å from its relaxed structure's. The effect of strain or of carriers hasn't been checked against measurements.", "fault_energy_mJ_per_m2": {"r2SCAN": 8.0, "PBEsol": 10.3, "RPBE": 5.4, "LDA": 11.2}, "agreement": "The methods agree on the sign. They span 5.8, or 66% of their mean size.", "at_the_fault_r2SCAN": {"energy_for_each_cell_of_the_plane_meV": 3.5, "area_of_that_cell_ang2": 7.01, "on_the_coarser_mesh_mJ_per_m2": 6.0, "expansion_along_the_normal_ang": 0.01, "layers_by_cubic_or_hexagonal_stacking": "ccchcccccchccc", "nearest_inequivalent_atoms": [{"element": "Ag", "height_ang": -4.83, "stacking": "cubic", "neighbours_ang": "6 Ag at 2.845, 6 Ag at 2.919", "bader_charge_e": 0.0}, {"element": "Ag", "height_ang": -2.42, "stacking": "cubic", "neighbours_ang": "6 Ag at 2.845, 6 Ag at 2.921", "bader_charge_e": 0.0}, {"element": "Ag", "height_ang": 0.0, "stacking": "hexagonal", "neighbours_ang": "6 Ag at 2.845, 6 Ag at 2.922", "bader_charge_e": 0.0}]}, "perfect_crystal_r2SCAN": {"space_group": "Fm-3m (225)", "unstrained_cell_to_which_the_indices_refer": {"a_ang": 4.105, "b_ang": 4.105, "c_ang": 4.105, "alpha": 90.0, "beta": 90.0, "gamma": 90.0}, "bulk_modulus_at_fixed_shape_and_sites_GPa": 103, "stress_xx_yy_zz_GPa_tension_positive": [-4.1, -4.1, 0.0], "atoms": [{"element": "Ag", "neighbours_ang": "6 Ag at 2.845, 6 Ag at 2.918", "bader_charge_e": 0.0}]}, "structure_r2SCAN": {"space_group": "P6_3/mmc (194)", "cell_ang": [[2.845, 0.0, 0.0], [1.422, 2.464, 0.0], [0.0, 0.0, 33.795]], "atoms_ang": ["Ag 0.000 0.000 -0.012", "Ag 2.845 1.642 2.401", "Ag 1.422 0.821 4.814", "Ag 0.000 0.000 7.230", "Ag 1.422 0.821 9.646", "Ag 2.845 1.642 12.059", "Ag 0.000 0.000 14.472", "Ag 1.422 0.821 16.885", "Ag 2.845 1.642 19.298", "Ag 0.000 0.000 21.711", "Ag 1.422 0.821 24.127", "Ag 0.000 0.000 26.543", "Ag 2.845 1.642 28.956", "Ag 1.422 0.821 31.369"]}, "run_times": ["r²SCAN relaxation of the perfect crystal, in the DFT code (1 atoms): 11 s on 8 vCPUs (AMD EPYC).", "r²SCAN relaxation of a fault, with single points of it and of the perfect crystal, in the DFT code (14 atoms): 437 s on 16 vCPUs (AMD EPYC).", "PBEsol search for the perfect crystal's volume, in the DFT code (1 atoms): 5 s on 8 vCPUs (AMD EPYC).", "PBEsol single points on r²SCAN's structures, in the DFT code (14 atoms): 231 s on 16 vCPUs (Intel Xeon).", "RPBE search for the perfect crystal's volume, in the DFT code (1 atoms): 6 s on 8 vCPUs (AMD EPYC).", "RPBE single points on r²SCAN's structures, in the DFT code (14 atoms): 301 s on 16 vCPUs (Intel Xeon).", "LDA search for the perfect crystal's volume, in the DFT code (1 atoms): 4 s on 8 vCPUs (AMD EPYC).", "LDA single points on r²SCAN's structures, in the DFT code (14 atoms): 208 s on 16 vCPUs (Intel Xeon 6975P-C)."]}